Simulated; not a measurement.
{"formula": "BaPdGe2", "space_group": "Cmcm", "property": "Bader charges", "method": {"name": "r²SCAN, with Bader's analysis of the density", "program": "our DFT code", "known_error": "In our tests on over 100 crystals, our DFT code's and VASP's mean charges of an element differed by 0.01 e in the median, and by about 0.3 e at most, in perchlorates, where our DFT code's match a calculation with all the electrons."}, "notes": ["Sites are numbered by element in the order of the structure's list, and are given only where an element's atoms differ by 0.05 e or more.", "A Bader charge is not an oxidation state: in a salt it's usually smaller, and in an alloy it also counts how the atoms share the space.", "Our own script averages the atoms' charges, and gives any maximum of the density on a bond between two like atoms of a non-metal or metalloid to those atoms.", "Electrons between the atoms, as in an electride, count as an atom's unless the density has a maximum there."], "values": {"mean_charges_e": {"Ba": 1.26, "Pd": -0.69, "Ge": -0.29}, "charges_of_unlike_sites_e": {"Ge1": -0.58, "Ge2": 0.01}, "mean_basin_volumes_Å3": {"Ba": 25.9, "Pd": 21.9, "Ge": 23.2}}, "structure": {"cell": {"a": 4.734, "b": 18.334, "c": 4.343}, "sites": [["Ba", "4c", 0, 0.1075, 0.25], ["Pd", "4c", 0, 0.3193, 0.25], ["Ge", "4c", 0, 0.4608, 0.25], ["Ge", "4c", 0, 0.7505, 0.25]], "relaxed_in": "r²SCAN", "starting_structure": "a calculated one from the Alexandria database"}, "ground_state": {"method": "r²SCAN", "program": "our DFT code", "energy_above_hull_meV_per_atom": 39, "magnetic_order": "none"}, "notes_on_the_results": {"notes": ["The remaining notes are on the crystal's structure and ground state.", "Another structure of this formula, one from Alexandria in space group Pmmn, lies 20 meV per atom below the crystal."]}, "run_times": {"this_property": ["Our DFT code, r²SCAN single point with Bader charges (8 atoms, 448 k-points): 31 s on 4 vCPUs (Intel Xeon)."]}}